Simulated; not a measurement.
{"reaction": "SiF3(OtBu) → SiF3(OH) + Me2C=CH2", "what": "Loss of an alkene from OtBu in (tert-butoxy)trifluorosilane, in the gas", "ligands": {"OtBu": "tert-butoxo", "OH": "hydroxo"}, "about": "Each species is calculated as one uncharged molecule in vacuum, in its lowest form found, whatever its form in a real solid, liquid or vapour. Molecules are chosen to fill series, and some have never been made.", "series": ["Loss of an alkene from X in SiF3X, in the gas", "Loss of an alkene from OtBu in Si(OtBu)Z3, in the gas"], "method": {"program": "The DFT code, in Gaussian basis sets, with all electrons and scalar relativity (X2C).", "structures": "Shapes, conformers and spins were searched with the learned potential OrbMol-v2. The lowest few of each spin were then relaxed in PBE0-D3(BJ), which also gave the harmonic vibrations. That used x2c-TZVPPall on C and H, and the energies' basis on other atoms.", "energies": "Single points on those structures, each with a search for lower electronic states, in x2c-TZVPPall (quadruple zeta from K on) with added diffuse functions, and with no counterpoise correction. Open shells are unrestricted, and so is a singlet where that lowers it. Each species has the spin that is lowest in ωB97M-V, which is the main method. ωB97M(2) is a double hybrid.", "CCSD(T)": "On restricted Hartree–Fock orbitals, in x2c-TZVPPall, plus MP2's change on going to x2c-QZVPPall with added diffuse functions. Hf to Hg instead have cc-pwCVTZ-PP and cc-pwCVQZ-PP, with core potentials. The valence is correlated, with any shells just under it, and the rest is frozen. It isn't extrapolated to a complete basis.", "thermal_terms": "An ideal gas at 1 bar, of rigid rotors with PBE0-D3(BJ)'s unscaled harmonic vibrations. The entropy of modes under about 100 cm⁻¹ is damped by Grimme's formula. Only one conformer counts, so entropies and free energies of floppy molecules are rough. All the methods share these terms, and the spin–orbit shift.", "charges_and_bond_orders": "Intrinsic charges and spin populations come from the DFT code's own form of intrinsic atomic orbitals, and bond orders are Wiberg–Mayer indices in similar orbitals.", "spin_orbit_coupling": "Only degenerate radicals' first-order lowering is counted, from their PBE0 orbitals, or for a free atom from the DFT code's built-in PBE atom."}, "check_against_measurements": "This kind of step is unchecked, as the check had no such case. On 16 measured enthalpies of reductive elimination (of H2, CH4, SiH4 or a halogen, mostly from groups 13 and 14), ωB97M-V is off by a mean of 11 kJ/mol (3.7%), and passes the marks that were set beforehand.", "check_of_the_search": "Of 139 random reactions that were searched again, with 2.5 times the effort and other random starts, 0 of 263 species and 2 of 32 saddles came out over 4 kJ/mol lower. The largest fall in a barrier was 41 kJ/mol (13%). The reaction enthalpies moved by a mean of 0.1 kJ/mol (0.04%). That leaves out 1 whose repeat hadn't ended.", "products_less_reactants": {"enthalpy_at_298_K_kJ_per_mol": {"ωB97M-V": 67.3, "PBE0-D3(BJ)": 69.8, "r²SCAN-D4": 68.0, "ωB97M(2)": 67.5, "CCSD(T)": 62.2}, "agreement": "The 5 values agree on its sign. They span 8 kJ/mol, or 11% of ωB97M-V's.", "its_parts_kJ_per_mol": {"ωB97M-V electronic energy": 77.4, "spin–orbit shift": 0.0, "PBE0-D3(BJ) zero-point energy": -12.7, "heating to 298 K": 2.5}, "PBE0-D3(BJ)_entropy_at_298_K_J_per_mol_K": 181, "ωB97M-V_Gibbs_energy_at_1_bar_kJ_per_mol": {"298 K": 13, "500 K": -25, "700 K": -64}, "D3(BJ)_dispersion's_part_of_PBE0's_value_kJ_per_mol": 13.5}, "barrier": {"path": "One step, in the reactant's spin, in which a hydrogen moves from the alkyl group's second carbon to the ligand's donor atom, whose bond to that group breaks. No other mechanism was searched, and one may be faster.", "search": "It's the lowest found in 16 tries with the learned potential OrbMol-v2, refined in PBE0-D3(BJ). Only the potential's own saddle, which lies close by, was followed downhill to both sides.", "check_against_measurements": "This kind of step is unchecked, as the check had no such case. A check on 9 measured activation energies (of β-hydride elimination from alkyls of B, Al and Ga, and of the decay of SiH4, Si2H6 and GeH4) missed its marks, as only 5 gave a saddle in PBE0. With ωB97M-V added for such saddles, 9 of the same cases give one, and ωB97M-V is off by a mean of 10 kJ/mol (6.3%), and most on Si2H6, whose saddle lies under its products. Its changes between like molecules are 83% off, and too few are clear for a verdict.", "from_the_separate_reactants_to_the_saddle_without_tunnelling": {"enthalpy_at_298_K_kJ_per_mol": {"ωB97M-V": 201.8, "PBE0-D3(BJ)": 196.7, "r²SCAN-D4": 183.5, "ωB97M(2)": 206.9, "CCSD(T)": 215.2}, "agreement": "The 5 values agree on its sign. They span 32 kJ/mol, or 16% of ωB97M-V's.", "its_parts_kJ_per_mol": {"ωB97M-V electronic energy": 219.0, "spin–orbit shift": 0.0, "PBE0-D3(BJ) zero-point energy": -19.0, "heating to 298 K": 1.8}, "PBE0-D3(BJ)_entropy_at_298_K_J_per_mol_K": 22, "ωB97M-V_Gibbs_energy_at_1_bar_kJ_per_mol": {"298 K": 195, "500 K": 191, "700 K": 188}, "D3(BJ)_dispersion's_part_of_PBE0's_value_kJ_per_mol": 1.0}, "saddle_in_PBE0-D3(BJ)": {"imaginary_wavenumber_cm⁻¹": 984, "breaking": [{"bond": "C–H", "length_Å": 1.206, "order": 0.57}, {"bond": "O–C", "length_Å": 2.307, "order": 0.16}], "forming": [{"bond": "O–H", "length_Å": 1.524, "order": 0.18}], "moving_hydrogen's_intrinsic_charge_e": 0.34, "centre's_intrinsic_charge_e": 1.99, "atoms_Å": "Si 0.000 0.000 0.000; F -0.167 -0.532 -1.497; F -1.341 -0.439 0.731; F -0.092 1.578 -0.112; C 2.677 -2.449 1.761; C 2.586 -2.448 0.353; C 3.604 -1.759 -0.461; C 1.562 -3.257 -0.331; O 1.307 -0.553 0.658; H 1.962 -1.482 1.673; H 2.132 -3.220 2.295; H 3.614 -2.127 2.201; H 3.193 -1.389 -1.397; H 4.375 -2.507 -0.694; H 4.075 -0.950 0.092; H 0.731 -3.502 0.327; H 1.200 -2.776 -1.237; H 2.053 -4.198 -0.617"}}, "rates": {"method": "Transition-state theory for this one path, with no tunnelling or recrossing. It's capped where the step or its reverse would outrun the collisions of hard spheres 5 Å across. It's the forward rate alone, in the high-pressure limit, so a small molecule at a reactor's pressure can be far slower, and a surface far faster. The rates aren't checked against measurements, and an error of 10 kJ/mol changes one 8-fold at 300 °C. The methods share their entropies, whose error can be tenfold too, and isn't in the spread.", "200 °C": {"log10_of_the_rate_per_s": {"ωB97M-V": -8.2, "PBE0-D3(BJ)": -7.6, "r²SCAN-D4": -6.2, "ωB97M(2)": -8.8, "CCSD(T)": -9.7}, "spread_across_methods_in_powers_of_ten": 3.5, "in_ωB97M-V": {"set_by": "the saddle", "ΔH_kJ_per_mol": 202, "log10_of_the_prefactor_of_exp(−ΔH/RT)_per_s": 14.1}}, "300 °C": {"log10_of_the_rate_per_s": {"ωB97M-V": -4.2, "PBE0-D3(BJ)": -3.8, "r²SCAN-D4": -2.6, "ωB97M(2)": -4.7, "CCSD(T)": -5.5}, "spread_across_methods_in_powers_of_ten": 2.9, "in_ωB97M-V": {"set_by": "the saddle", "ΔH_kJ_per_mol": 202, "log10_of_the_prefactor_of_exp(−ΔH/RT)_per_s": 14.2}}, "400 °C": {"log10_of_the_rate_per_s": {"ωB97M-V": -1.5, "PBE0-D3(BJ)": -1.1, "r²SCAN-D4": 0.0, "ωB97M(2)": -1.9, "CCSD(T)": -2.5}, "spread_across_methods_in_powers_of_ten": 2.5, "in_ωB97M-V": {"set_by": "the saddle", "ΔH_kJ_per_mol": 202, "log10_of_the_prefactor_of_exp(−ΔH/RT)_per_s": 14.2}}}, "species": [{"species": "SiF3(OtBu)", "name": "(tert-butoxy)trifluorosilane", "formula": "C4H9F3OSi", "spin": "singlet", "starts_relaxed": {"by the learned potential": 24, "by DFT, until clearly higher": 2}, "in_PBE0-D3(BJ)": {"bonds_to_the_centre": [{"ligand": "F", "count": 3, "distances_Å": {"Si–F": 1.577}, "bond_order": 0.67, "relaxed_force_constant_N_per_m": 572, "ligand's_intrinsic_charge_e": -0.55}, {"ligand": "OtBu", "count": 1, "distances_Å": {"Si–O": 1.59}, "bond_order": 0.86, "relaxed_force_constant_N_per_m": 575, "ligand's_intrinsic_charge_e": -0.4}], "angles_degrees": {"F–Si–F": [106, 107, 108], "F–Si–O": [108, 113]}, "centre's_charge_e": {"intrinsic": 2.05, "Bader": 3.33}, "dipole_moment_D": 3.11, "highest_filled_level_eV": -9.03, "orbital_gap_eV": 8.68, "zero_point_energy_kJ_per_mol": 358.1, "entropy_at_298_K_J_per_mol_K": 425, "strongest_harmonic_infrared_bands_[cm⁻¹,km/mol]": [[897, 57], [971, 181], [994, 196], [1140, 455], [1217, 107]], "atoms_Å": "Si 0.000 0.000 0.000; F 0.299 0.004 -1.548; F -1.378 -0.740 0.185; F -0.198 1.486 0.462; C 2.432 -2.214 2.084; C 1.933 -1.857 0.698; C 3.088 -1.561 -0.242; C 1.039 -2.953 0.142; O 1.173 -0.640 0.861; H 1.592 -2.396 2.756; H 3.047 -3.114 2.045; H 3.031 -1.399 2.491; H 2.722 -1.278 -1.230; H 3.722 -2.443 -0.351; H 3.695 -0.745 0.152; H 0.183 -3.123 0.796; H 0.675 -2.699 -0.856; H 1.599 -3.886 0.060"}}, {"species": "SiF3(OH)", "name": "trifluoro(hydroxy)silane", "formula": "HF3OSi", "spin": "singlet", "starts_relaxed": {"by the learned potential": 24, "by DFT, until clearly higher": 3}, "in_PBE0-D3(BJ)": {"bonds_to_the_centre": [{"ligand": "F", "count": 3, "distances_Å": {"Si–F": 1.572}, "bond_order": 0.68, "relaxed_force_constant_N_per_m": 592, "ligand's_intrinsic_charge_e": -0.55}, {"ligand": "OH", "count": 1, "distances_Å": {"Si–O": 1.604}, "bond_order": 0.84, "relaxed_force_constant_N_per_m": 560, "ligand's_intrinsic_charge_e": -0.43}], "angles_degrees": {"F–Si–F": [107, 109], "F–Si–O": [107, 112]}, "centre's_charge_e": {"intrinsic": 2.08, "Bader": 3.33}, "dipole_moment_D": 2.12, "highest_filled_level_eV": -10.75, "orbital_gap_eV": 10.05, "zero_point_energy_kJ_per_mol": 62.2, "entropy_at_298_K_J_per_mol_K": 316, "strongest_harmonic_infrared_bands_[cm⁻¹,km/mol]": [[805, 109], [986, 224], [1014, 248], [1041, 198], [3953, 139]], "atoms_Å": "Si 0.000 0.000 0.000; F -0.024 -1.378 -0.756; F -1.463 0.264 0.511; F 0.952 -0.120 1.235; O 0.551 1.193 -0.919; H 0.101 1.433 -1.728"}}, {"species": "Me2C=CH2", "name": "isobutene", "formula": "C4H8", "smiles": "C=C(C)C", "spin": "singlet"}], "run_times": ["search over shapes, conformers and spins, with the learned potential OrbMol-v2, 3 runs (6 to 18 atoms): 18 to 48 s each on 4 vCPUs (AMD EPYC, Intel Xeon).", "PBE0-D3(BJ) relaxations and vibrations, in the DFT code (18 atoms): 124 s on 8 vCPUs (AMD EPYC).", "single points in four functionals, with PBE0's charges and bond orders, in the DFT code, 2 runs (18 atoms): 85 to 100 s each on 8 vCPUs (AMD EPYC).", "PBE0-D3(BJ) relaxations and vibrations, in the DFT code, 2 runs (6 to 12 atoms): 16 to 42 s each on 4 vCPUs (AMD EPYC).", "single points in four functionals, with PBE0's charges and bond orders, in the DFT code, 2 runs (6 to 12 atoms): 24 to 53 s each on 4 vCPUs (AMD EPYC).", "CCSD(T) in a triple-zeta basis, and MP2 in a quadruple-zeta one, in the DFT code, 2 runs (18 atoms): 445 to 459 s each on 16 vCPUs (AMD EPYC).", "CCSD(T) in a triple-zeta basis, and MP2 in a quadruple-zeta one, in the DFT code, 2 runs (6 to 12 atoms): 9 to 16 s each on 8 vCPUs (AMD EPYC).", "search for the saddle point, with the learned potential OrbMol-v2 (18 atoms): 295 s on 4 vCPUs (AMD EPYC).", "PBE0-D3(BJ) saddle search and vibrations, in the DFT code (18 atoms): 114 s on 8 vCPUs (AMD EPYC)."]}